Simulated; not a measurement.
{"formula": "Ni2CoV3(PO4)6", "space_group": "P1", "property": "band gap", "method": {"name": "HSE06, without phonons or spin–orbit coupling", "program": "dft", "known_error": "In our tests on 44 magnetic insulators of 3d metals, HSE06 missed the measured gap, mostly an edge of absorption, by 0.7 eV on average, and was usually too wide."}, "notes": ["The least direct gap is taken within one spin.", "HSE06's band edges were sought on its k-mesh, at points where the ground state's bands lie at or near their edges, and where its own levels pointed to a narrower gap. So a place that symmetry doesn't fix is usually taken from those bands, and is only rough.", "HSE06 can hold up moments and open a false gap in a compound that is really a metal, as many with one d electron or a mixed valence are.", "Coordinates of k are in the reciprocal axes of the conventional cell.", "The remaining notes are on the crystal's structure and ground state.", "r²SCAN+U can choose the wrong magnetic order, or give one to a crystal that really has none.", "With a U, an order of the d orbitals can distort a crystal far more than it really does."], "caution": "The crystal's structure or ground state is in some doubt; see the notes after the results.", "values": {"band_gap_eV": 1.37, "gap_type": "indirect", "valence_top_at": "near k = (0.29, 0.62, 0.48)", "conduction_bottom_at": "Γ", "least_direct_gap_eV": 1.4, "least_direct_gap_at": "Γ", "sizes_of_the_largest_moments_within_atomic_spheres_μB": {"Co": 2.6, "Ni": 1.78, "V": 0.81}}, "structure": {"cell": {"a": 8.324, "b": 8.331, "c": 8.331, "alpha": 61.52, "beta": 61.56, "gamma": 61.49}, "sites": [["Ni", "1a", 0, 0, 0], ["Ni", "1a", 0.4988, 0.4998, 0.5005], ["Co", "1a", 0.858, 0.8622, 0.8628], ["V", "1a", 0.1429, 0.1434, 0.1429], ["V", "1a", 0.3565, 0.3569, 0.3582], ["V", "1a", 0.6447, 0.6456, 0.6447], ["P", "1a", 0.0467, 0.4572, 0.7543], ["P", "1a", 0.2531, 0.9576, 0.5434], ["P", "1a", 0.4565, 0.7532, 0.0481], ["P", "1a", 0.5424, 0.2553, 0.9577], ["P", "1a", 0.7541, 0.0462, 0.4562], ["P", "1a", 0.9562, 0.5428, 0.2551], ["O", "1a", 0.0206, 0.6112, 0.8143], ["O", "1a", 0.0571, 0.2568, 0.9154], ["O", "1a", 0.0968, 0.96, 0.736], ["O", "1a", 0.1105, 0.4829, 0.3416], ["O", "1a", 0.186, 0.9985, 0.3804], ["O", "1a", 0.2464, 0.4276, 0.5919], ["O", "1a", 0.2566, 0.9149, 0.0572], ["O", "1a", 0.3404, 0.1112, 0.4836], ["O", "1a", 0.3808, 0.1869, 0.9975], ["O", "1a", 0.4133, 0.7575, 0.5577], ["O", "1a", 0.4274, 0.5907, 0.2474], ["O", "1a", 0.4822, 0.3414, 0.1121], ["O", "1a", 0.5001, 0.6891, 0.8809], ["O", "1a", 0.556, 0.4157, 0.7579], ["O", "1a", 0.591, 0.2454, 0.4291], ["O", "1a", 0.6096, 0.8137, 0.024], ["O", "1a", 0.6888, 0.8798, 0.4986], ["O", "1a", 0.7362, 0.1, 0.9586], ["O", "1a", 0.7564, 0.5563, 0.4157], ["O", "1a", 0.8159, 0.0178, 0.6101], ["O", "1a", 0.8802, 0.4995, 0.6895], ["O", "1a", 0.9148, 0.0567, 0.2562], ["O", "1a", 0.9566, 0.7368, 0.1002], ["O", "1a", 0.9967, 0.3813, 0.1865]], "relaxed_in": "r²SCAN+U (U = 2.4 eV on Ni, 2.3 eV on Co and 1 eV on V)", "starting_structure": "a calculated one from the Materials Project"}, "ground_state": {"method": "r²SCAN+U", "program": "dft", "energy_above_hull_meV_per_atom": 37, "band_gap_eV": 0.58, "magnetic_order": "ferrimagnetic", "kind_of_order_is_decided_in_this_method": false}, "notes_on_the_results": {"notes": ["Both edges belong to the minority spin.", "The remaining notes are on the crystal's structure and ground state.", "The crystal's structure is within 0.1 Å of space group R3.", "The crystal's relaxation began in space group R3 with 36 atoms in the primitive cell, and didn't keep that symmetry.", "The magnetic order is undecided, since the lowest states are too close to rank with confidence."]}, "run_times": {"this_property": ["HSE06 single point with band energies (36 atoms, 3×3×3 k-mesh, bands at 12 k-points, spin-polarised): 6.2 min on 16 vCPUs (AMD EPYC)."]}}